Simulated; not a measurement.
{"formula": "Tl2PbCu(NO2)6", "space_group": "Fmmm", "property": "surface energy and band edges", "of": {"face": "(1 1 1)", "terminations": ["3 O, with 2 N at 0.21 Å beneath it as cut", "Cu, with 3 O at 0.99 Å beneath it as cut"]}, "method": {"name": "r²SCAN on a slab, with HSE06 for the band edges that are marked so", "program": "dft", "known_error": "We haven't tested such a face's values against measurement."}, "notes": ["The slab was started in the crystal's magnetic order, and no other was tried at the face.", "The surface stress is rough: in our test on one face of a metal, it went from 0.8 to 1.9 N/m with the mesh and the thickness.", "The moments are sizes, for each element's outermost atoms, however deep those lie. Each is within a sphere whose radius is about 0.4 of its atom's shortest bond, so a change in that bond at the face changes the value by that alone.", "The cut breaks 12.1 Tl–O (3.07 to 3.18 Å) and 6.0 Cu–N (2.03 to 2.33 Å) bonds per nm², for the two new faces together.", "The slab's two sides differ, so its energy and stress are their means, and any pair of numbers is in the order of the terminations.", "The slab's atoms weren't shaken in DFT, so any distortion that orders the orbitals at the face may have been missed. In our tests with a U on six faces whose ions have a choice of orbitals, shaking lowered two surface energies, by 12 and 23%.", "The slab is bare and stoichiometric. A learned potential (PET-OMat) chose its cut and starting positions, from which r²SCAN relaxed it, with its middle held. A reconstruction may have been missed.", "The remaining notes are on the crystal's structure and ground state.", "r²SCAN can choose the wrong magnetic order, or give one to a crystal that really has none."], "caution": "Some of these results are doubtful; see the notes after them.", "structure": {"cell": {"a": 10.504, "b": 10.538, "c": 11.065}, "sites": [["Tl", "8f", 0.25, 0.25, 0.25], ["Pb", "4a", 0, 0, 0], ["Cu", "4b", 0, 0, 0.5], ["N", "8g", 0.3063, 0, 0], ["N", "8h", 0, 0.3061, 0], ["N", "8i", 0, 0, 0.2898], ["O", "16m", 0, 0.1009, 0.2302], ["O", "16n", 0.2457, 0, 0.0964], ["O", "16o", 0.1015, 0.2457, 0]], "relaxed_in": "r²SCAN", "starting_structure": "a measured one from the Crystallography Open Database", "slab": {"atoms": 66, "thickness_A": 18.5, "surface_cell": {"a": 7.44, "b": 7.63, "gamma": 60.9}}}, "values": {"mean_surface_energy_J_per_m2": null, "ionisation_energy_eV": null, "electron_affinity_eV": null, "mean_tensile_surface_stress_averaged_over_directions_N_per_m": 0.0, "outer_atoms_move_out_from_slab_middle_A": [{"O": -0.12}, {"Cu": -0.63}], "moment_within_spheres_of_topmost_atoms_μB": [{"Cu": 0.59}, {"Cu": 0.0}], "their_moment_within_spheres_in_the_crystal_μB": [{"Cu": 0.54}, {"Cu": 0.54}]}, "ground_state": {"method": "r²SCAN", "program": "dft", "energy_above_hull_meV_per_atom": 130, "magnetic_order": "ferromagnetic", "kind_of_order_is_decided_in_this_method": false}, "notes_on_the_results": {"notes": ["Relaxed in a learned potential, the crystal would itself distort in this face's cell. That may have lowered the surface energy by up to 0.11 J/m², so it isn't given as a value. The slab's free planes may have distorted too, so its other values are less sure.", "Once relaxed, the slab seems to have an electric field inside, which tilts its levels from one face to the other. So its levels are unreliable, and aren't given as values.", "The slab has next to no gap. That may be because its faces have states of their own or charge passes between them, but also because its d or f electrons have filled other orbitals than in the crystal, so all its values are doubtful.", "The values leave out spin–orbit coupling, which takes the crystal's gap from 0.43 to 0.41 eV, and can move both band edges.", "Another cut of this face, which the learned potential puts about as low or lower, wasn't calculated to the end or failed a check.", "The remaining notes are on the crystal's structure and ground state.", "The crystal's relaxation began in space group Fm-3 with 22 atoms in the primitive cell, and didn't keep that symmetry.", "The magnetic order is undecided, since the lowest states are too close to rank with confidence. The spins lie 7.4 Å or more apart and hardly couple, so they would be paramagnetic at all but the lowest temperatures.", "Without a U, the gap in r²SCAN of a compound with moments on an open d shell can be several times too narrow."]}, "run_times": {"this_property": ["The learned potential PET-OMat, first guess at the structure, which DFT may not use (22 atoms): 11 s on 4 vCPUs (AMD EPYC).", "The learned potential PET-OMat, screening and relaxations of candidate slabs, 4 runs: from 6.3 min (at most 200 atoms, 2 faces) to 14 min (at most 96 atoms, 10 faces) on 16 vCPUs, summing to 38 min.", "r²SCAN single point, 19 runs (spin-polarised): from 14 s (22 atoms, 112 k-points) to 8.7 min (132 atoms, 40 k-points, cell with vacuum) on 16 vCPUs (AMD EPYC), summing to 42 min.", "r²SCAN relaxation in a fixed cell, 10 runs (spin-polarised, cell with vacuum): from 54 s (44 atoms, 9 k-points, 8 steps) to 6.9 min (66 atoms, 25 k-points, 8 steps) on 16 vCPUs (AMD EPYC), summing to 28 min.", "r²SCAN single point with band energies, 4 runs (spin-polarised): from 10 s (22 atoms, 4×4×4 k-mesh, bands at 1 k-point) to 7.8 min (66 atoms, 64 k-points, bands at 20 k-points, cell with vacuum) on 16 vCPUs (AMD EPYC), summing to 11 min.", "r²SCAN single point with band energies (22 atoms, 3×3×3 k-mesh, bands at 1 k-point, spin-polarised): 16 s on 4 vCPUs (AMD EPYC).", "HSE06 single point with band energies (22 atoms, 3×3×3 k-mesh, bands at 6 k-points, spin-polarised): 80 s on 16 vCPUs (AMD EPYC).", "HSE06 single point, 3 runs (44 atoms, 9 k-points, spin-polarised, cell with vacuum): 3.3 to 3.6 min each on 16 vCPUs (AMD EPYC), summing to 10 min.", "Together these used 35 vCPU-hours.", "These runs were for 4 cuts of its faces together."]}}